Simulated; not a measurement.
{"subject": "Segregation of W to the coincidence interface of Rh(111) with two sheets of graphene", "series": ["Guests at the coincidence interface of Rh(111) with two sheets of graphene, in which the guest changes", "W at the interfaces of Rh (fcc), in which the other material or the faces that meet changes"], "method": "Plane-wave PAW r²SCAN+rVV10, at a cutoff of 450 eV, with no spin–orbit coupling, zero-point energy or entropy. The periodic cell has 155 sites and one guest for every 0.81 nm² of the interface, 9.7 Å from its images. Its size is fixed, and its second interface, whose atoms are held, is 15.8 Å away across the Rh. The learned potential PET-MAD proposed forms at the interface from 25 starts. r²SCAN+rVV10 relaxed 7 of those forms, mostly the likeliest to be lowest. The perfect crystal, in a cell of 108 sites, was searched likewise. The starts had the guest both on sites and in holes, and an atom that it replaces goes to the perfect crystal. A guest beside a vacancy wasn't tried, and a large one may lie lower there. Nor was it tried on the sites of the C or inside that, where it may lie lower. Relaxations ran to 0.015 eV/Å, looser than the program's default, on 6 k-points with a Gaussian smearing of 0.25 eV. Each energy is a single point on 35 k-points, at a smearing of 0.15 eV, with a search for lower electronic states, extrapolated to no smearing. In those the program solves a few k-points and interpolates to the rest, which isn't its default, and the search's trials take a coarser mesh. The other cells' meshes are about as dense. The other methods are such single points on r²SCAN+rVV10's lowest structures, scaled to their own volume of Rh: rev-vdW-DF2 (390 eV, lengths × 1.0064) and RPBE+D4 (390 eV, lengths × 0.995). Neighbours are an element's atoms up to 1.25 times as far as its nearest. A segregation energy is a form's energy less that of the guest's lowest form in the perfect crystal, so a negative one means that the interface binds it. Whether the guest would dissolve or precipitate isn't tested.", "known_errors": "In our tests on 6 cases at interfaces, twice the area moved the lowest segregation energy by 0.04 eV on average (8% of the mean size, and at most 0.11 eV), and the change in the work of separation by 0.07 eV on average (8% of the mean size, and at most 0.18 eV). Harder searches on other potentials found a form over 0.05 eV lower, in the bulk or at the interface, in none of 20 random cases, and on the faces in 4 of 20. None of those tests had a compound wire or SiO2. ", "lab_check": "Too few measurements could be compared to pass or fail our segregation energies at interfaces. Against the only one, a loosely measured enthalpy at Al's interface with Al₂O₃, r²SCAN bound the guest too weakly, by 57% of the measured size.", "clean_interface": {"method": "r²SCAN+rVV10", "surface_cells_of_wire_and_partner": [13, 16], "angle_between_their_shortest_lattice_vectors_deg": 13.9, "wire_strain_percent": 0, "partner_principal_strains_percent": [-1.6, -1.6], "wire_thickness_A": 15.8, "partner_thickness_A": 6.4, "wire_atoms_in_a_full_layer": 13, "wire_atoms_added_at_the_interface": 0, "wires_outer_layers": [{"atoms": 13, "spacing_from_the_partners_first_layer_A": 3.16}], "pairs_across_the_interface": {"Rh-C": {"shortest_A": 2.91}}, "work_of_separation_J_m2": 0.61, "work_of_parting_one_layer_within_the_wire_J_m2": 5.23, "found_by": "learned potentials' searches over translations and the number of the wire's atoms, with the lowest forms relaxed in r²SCAN+rVV10. The orientation and termination were chosen, and the interface was kept sharp."}, "doubts": ["Some of these results are doubtful; see the notes after them."], "in_the_perfect_crystal": [{"form": "in place of Rh", "r²SCAN+rVV10": {"site_without_the_guest": {"neighbours": "12 Rh at a mean 2.68 Å", "Voronoi_volume_A3": 13.6}, "guest_to_neighbours_A": {"Rh": [2.66, 2.66, 2.66, 2.66, 2.66, 2.66, 2.66, 2.66, 2.66, 2.66, 2.66, 2.66]}, "guest_Voronoi_volume_A3": 13.4, "largest_move_of_the_host_A": 0.03, "guest_Bader_charge_e": 1.19, "guest_Hirshfeld_moment_muB": 0.0}, "rev-vdW-DF2": {"guest_Hirshfeld_moment_muB": 0.0}, "RPBE+D4": {"guest_Hirshfeld_moment_muB": 0.0}}], "at_the_interface": [{"form": "in place of Rh, 3.7 Å from the plane", "such_places_per_nm2": 3.71, "r²SCAN+rVV10": {"site_without_the_guest": {"neighbours": "12 Rh at a mean 2.67 Å", "Voronoi_volume_A3": 13.4}, "guest_to_neighbours_A": {"Rh": [2.59, 2.59, 2.59, 2.65, 2.65, 2.65, 2.65, 2.66, 2.66, 2.72, 2.72, 2.72]}, "guest_Voronoi_volume_A3": 13.2, "largest_move_of_the_host_A": 0.04, "guest_Bader_charge_e": 1.25, "guest_Hirshfeld_moment_muB": 0.0, "segregation_energy_eV": -0.42}, "rev-vdW-DF2": {"guest_Hirshfeld_moment_muB": 0.0}, "RPBE+D4": {"guest_Hirshfeld_moment_muB": 0.0}}, {"form": "in place of Rh, 3.7 Å from the plane", "such_places_per_nm2": 3.71, "r²SCAN+rVV10": {"site_without_the_guest": {"neighbours": "12 Rh at a mean 2.67 Å", "Voronoi_volume_A3": 13.4}, "guest_to_neighbours_A": {"Rh": [2.59, 2.6, 2.6, 2.65, 2.65, 2.65, 2.65, 2.65, 2.65, 2.71, 2.72, 2.72]}, "guest_Voronoi_volume_A3": 13.2, "largest_move_of_the_host_A": 0.03, "guest_Bader_charge_e": 1.25, "guest_Hirshfeld_moment_muB": 0.0, "segregation_energy_eV": -0.41}}, {"form": "in place of Rh, 3.7 Å from the plane (the tightest site)", "such_places_per_nm2": 3.71, "r²SCAN+rVV10": {"site_without_the_guest": {"neighbours": "12 Rh at a mean 2.67 Å", "Voronoi_volume_A3": 13.4}, "guest_to_neighbours_A": {"Rh": [2.6, 2.6, 2.6, 2.65, 2.65, 2.65, 2.65, 2.65, 2.65, 2.71, 2.72, 2.72]}, "guest_Voronoi_volume_A3": 13.2, "largest_move_of_the_host_A": 0.04, "guest_Bader_charge_e": 1.25, "guest_Hirshfeld_moment_muB": 0.0, "segregation_energy_eV": -0.4}}, {"form": "in place of Rh, 3.7 Å from the plane", "such_places_per_nm2": 3.71, "r²SCAN+rVV10": {"site_without_the_guest": {"neighbours": "12 Rh at a mean 2.67 Å", "Voronoi_volume_A3": 13.4}, "guest_to_neighbours_A": {"Rh": [2.6, 2.6, 2.6, 2.65, 2.65, 2.65, 2.65, 2.65, 2.65, 2.72, 2.72, 2.72]}, "guest_Voronoi_volume_A3": 13.2, "largest_move_of_the_host_A": 0.04, "guest_Bader_charge_e": 1.25, "guest_Hirshfeld_moment_muB": 0.0, "segregation_energy_eV": -0.39}}, {"form": "in place of Rh, 3.7 Å from the plane", "such_places_per_nm2": 1.24, "r²SCAN+rVV10": {"site_without_the_guest": {"neighbours": "12 Rh at a mean 2.67 Å", "Voronoi_volume_A3": 13.4}, "guest_to_neighbours_A": {"Rh": [2.6, 2.6, 2.6, 2.65, 2.65, 2.65, 2.65, 2.65, 2.65, 2.71, 2.71, 2.71]}, "guest_Voronoi_volume_A3": 13.2, "largest_move_of_the_host_A": 0.06, "guest_Bader_charge_e": 1.25, "guest_Hirshfeld_moment_muB": 0.0, "segregation_energy_eV": -0.39}}, {"form": "in place of Rh, 1.6 Å from the plane (the roomiest site)", "such_places_per_nm2": 3.71, "r²SCAN+rVV10": {"site_without_the_guest": {"neighbours": "9 Rh at a mean 2.67 Å and 9 C at a mean 3.74 Å", "Voronoi_volume_A3": 16.2}, "guest_to_neighbours_A": {"Rh": [2.54, 2.54, 2.54, 2.65, 2.65, 2.66, 2.66, 2.66, 2.66]}, "guest_Voronoi_volume_A3": 15.8, "largest_move_of_the_host_A": 0.06, "guest_Bader_charge_e": 1.07, "guest_Hirshfeld_moment_muB": 0.0, "segregation_energy_eV": 0.64}}], "lowest_form": {"segregation_energy_eV": {"r²SCAN+rVV10": -0.42, "rev-vdW-DF2": -0.38, "RPBE+D4": -0.4}, "agreement": "The methods agree on the sign. In r²SCAN+rVV10, rev-vdW-DF2 and RPBE+D4 the interface binds the guest. They span 0.04 eV, or 10% of the largest."}, "cohesion": {"method": "The cell is parted between its two materials by 13 Å of vacuum, with a dipole correction, and relaxed. The change in the work of separation is the guest's energy on the faces less that in its lowest form at the interface (Rice and Wang's measure), so a positive one strengthens it and a negative one embrittles it. This is ideal brittle parting, with no plasticity, and it matters only as far as the guest gathers there. r²SCAN+rVV10 relaxed 4 of the potential's forms on the faces. The two materials stay joined at the cell's second interface.", "lab_check": "This sort missed its lab check, of the sign of a guest's effect on adhesion. With the guest in the lowest form that counted on either face, r²SCAN (in some cases r²SCAN+rVV10) had the right sign in 12 of 13 cases where it lowers a measured adhesion, and in 6 of 11 where it raises one (3 of 11 before we found values on oxides' faces unsound, and stopped counting them). With the guest kept on the wire's face those were 9 of 13 and 9 of 11. Most of the measurements are loose, and a bare face can be far more reactive than a real one.", "doubts": ["Some of these results are doubtful; see the notes after them."], "with_the_guest_on_the_face_of_the_wire": {"form": "in place of Rh, 2.1 Å beneath the outermost plane of the face of Rh", "r²SCAN+rVV10": {"site_without_the_guest": {"neighbours": "12 Rh at a mean 2.67 Å", "Voronoi_volume_A3": 13.4}, "guest_to_neighbours_A": {"Rh": [2.59, 2.59, 2.59, 2.65, 2.65, 2.65, 2.65, 2.65, 2.65, 2.72, 2.72, 2.72]}, "guest_Voronoi_volume_A3": 13.2, "largest_move_of_the_host_A": 0.35, "guest_Bader_charge_e": 1.25, "guest_Hirshfeld_moment_muB": 0.02, "change_in_work_function_eV": -0.05, "segregation_energy_eV": -0.39}, "rev-vdW-DF2": {"guest_Hirshfeld_moment_muB": 0.0}, "RPBE+D4": {"guest_Hirshfeld_moment_muB": 0.0}, "change_in_work_of_separation_eV_per_guest": {"r²SCAN+rVV10": 0.04, "rev-vdW-DF2": 0.02, "RPBE+D4": 0.07}, "at_this_coverage": {"r²SCAN+rVV10": {"J_m2": 0.01, "percent_of_the_clean_work": 1.3}}, "agreement": "In RPBE+D4 it raises the work of separation of the interface. In r²SCAN+rVV10 and rev-vdW-DF2 the value is within 0.05 eV of zero. They span 0.05 eV, or 71% of the largest."}, "with_the_guest_on_the_face_of_the_other_material": {"form": "added, 2.2 Å beyond the outermost plane of the face of C", "r²SCAN+rVV10": {"guest_to_neighbours_A": {"C": [2.42, 2.44, 3.0, 3.0, 3.0, 3.0]}, "largest_move_of_the_host_A": 0.47, "guest_Bader_charge_e": 0.35, "guest_Hirshfeld_moment_muB": 5.06, "change_in_work_function_eV": 0.13, "segregation_energy_eV": 8.94}, "rev-vdW-DF2": {"guest_Hirshfeld_moment_muB": 4.96}, "RPBE+D4": {"guest_Hirshfeld_moment_muB": 4.98}, "change_in_work_of_separation_eV_per_guest": {"r²SCAN+rVV10": 9.36, "rev-vdW-DF2": 9.6, "RPBE+D4": 9.45}, "at_this_coverage": {"r²SCAN+rVV10": {"J_m2": 1.86, "percent_of_the_clean_work": 304.4}}, "agreement": "The methods agree on the sign. In r²SCAN+rVV10, rev-vdW-DF2 and RPBE+D4 it raises the work of this parting, which isn't the easiest. They span 0.24 eV, or 3% of the largest."}, "notes_on_the_results": {"doubts": ["The host's moves on the faces count from a stored cell, which moves by up to 0.3 Å with no guest.", "In r²SCAN+rVV10, on the faces, the cell without the guest is magnetic, which may be an artefact.", "In RPBE+D4, on the faces, the program questioned a state or an energy (dispersion_reference_change)."]}}, "structure": {"about": "The lowest form at the interface, relaxed in r²SCAN+rVV10, in Å, from the guest outwards. The interface is normal to z.", "cell": [[9.375, 2.32, 0.0], [-6.696, 6.959, 0.0], [0.0, 0.0, 22.198]], "atoms": "W 0.00 0.00 0.00; Rh 1.33 -0.77 2.09; Rh 0.00 1.54 2.09; Rh -1.33 -0.76 2.09; Rh -1.33 -2.29 -0.08; Rh -2.65 0.00 -0.08; Rh -1.32 2.30 -0.08; Rh 1.33 -2.30 -0.09; Rh 1.33 2.30 -0.08; Rh 2.65 0.00 -0.08; Rh -1.33 0.77 -2.25; Rh 0.00 -1.53 -2.25; Rh 1.33 0.77 -2.25; Rh 2.68 1.54 2.08; Rh -2.67 1.55 2.08; Rh 0.01 -3.09 2.09; Rh -2.67 -1.55 -2.25; Rh 2.68 -1.54 -2.26; Rh 0.00 3.09 -2.25; Rh 2.68 -3.10 2.05; Rh 4.03 -0.78 2.06; Rh 1.35 3.88 2.06; Rh -1.35 3.87 2.07; Rh -4.03 -0.78 2.06; Rh -2.68 -3.11 2.08; Rh -4.00 2.30 -0.09; Rh 4.01 -2.30 -0.09; Rh -1.34 -3.86 -2.24; Rh -2.68 3.09 -2.24; Rh -4.02 0.77 -2.24; Rh 1.34 -3.86 -2.24; Rh 4.02 0.78 -2.24; Rh 2.68 3.10 -2.25; Rh -1.33 -0.77 -4.45; Rh 0.00 1.55 -4.45; Rh 1.34 -0.77 -4.45; Rh -5.38 0.00 -0.08; C 0.36 -0.17 5.37; Rh 5.39 0.00 -0.08; C -0.98 0.22 5.31; Rh -2.69 1.55 -4.46; Rh 0.01 -3.11 -4.46; Rh 2.69 1.55 -4.47; C 0.70 -1.52 5.30; C -1.98 -0.75 5.17; C 1.36 0.80 5.42; C -1.31 1.57 5.31; C -0.31 -2.49 5.17; C -1.65 -2.10 5.09; C 1.03 2.15 5.36; C -0.31 2.54 5.29; Rh -5.35 1.54 2.05; C 2.03 -1.91 5.30; C 2.70 0.41 5.35; Rh 5.36 -1.54 -2.24; Rh -4.01 -0.77 -4.44; Rh 2.68 -3.09 -4.44; Rh -1.34 3.86 -4.44; Rh 1.34 3.86 -4.45; Rh 4.01 -0.77 -4.45; Rh -2.67 -3.09 -4.45; C -3.32 -0.36 5.18; C 3.04 -0.94 5.28; C -2.65 1.96 5.26; C 0.03 -3.84 5.17; C -2.65 -3.07 5.01; C 2.03 3.12 5.30; C -3.66 0.99 5.25; C -0.64 3.89 5.15; C 3.71 1.38 5.29; C 2.37 -3.26 5.26; Rh 0.00 0.00 -6.65; C -4.33 -1.33 5.16; C -2.99 3.31 5.24; C 4.37 -1.33 5.15; Rh -6.68 2.34 -0.08; Rh 6.69 -2.34 -0.08; Rh -5.35 1.55 -4.44; Rh -2.67 0.00 -6.64; Rh -1.33 2.32 -6.65; Rh 1.34 -2.31 -6.65; Rh -1.34 -2.32 -6.64; Rh 1.34 2.32 -6.65; Rh 2.68 0.00 -6.65; C -5.00 1.38 5.27; C 5.38 -0.36 5.08; C 4.71 -2.68 5.16; C -5.33 2.73 5.25; C -6.00 0.41 5.31; Rh -4.01 2.32 -6.64; Rh 4.02 -2.32 -6.64; Rh -5.36 -0.01 -6.64; Rh 5.36 0.00 -6.64; C -0.67 -1.16 8.46; C -1.67 -2.12 8.21; C -1.01 0.18 8.66; C 0.66 -1.55 8.64; C -3.01 -1.73 8.21; Rh 0.01 -1.54 -8.81; C 7.06 -2.11 5.08; Rh 1.34 0.77 -8.82; Rh -1.35 0.78 -8.82; C -2.34 0.57 8.64; C -0.01 1.17 8.90; C -0.33 2.53 8.64; C -1.33 -3.48 8.21; C 1.34 0.77 8.94; C 1.68 -0.60 8.90; C -3.35 -0.39 8.46; C 0.67 3.48 8.46; C 0.99 -2.90 8.66; C 3.03 -0.97 8.66; C -1.66 2.91 8.66; C 0.00 -3.86 8.46; Rh -2.68 -1.53 -8.81; Rh 0.00 3.08 -8.81; Rh 2.68 -1.56 -8.82; C 4.03 0.00 8.46; C 2.36 1.75 8.90; C 2.01 3.11 8.66; C -7.68 2.15 5.16; C 3.70 1.34 8.64; C -2.66 1.92 8.92; C 3.36 -2.31 8.64; Rh -4.02 0.78 -8.80; Rh -2.68 3.09 -8.80; Rh 1.35 -3.87 -8.80; Rh -1.32 -3.87 -8.81; Rh -6.70 2.32 -6.64; Rh 4.01 0.78 -8.81; Rh 6.70 -2.32 -6.64; Rh 2.70 3.10 -8.82; C 2.35 -3.27 8.92; C 5.35 -0.39 8.21; C -4.68 -0.02 8.66; C 4.69 -2.70 8.46; C -4.01 2.32 8.97; C 5.69 -1.75 8.21; C -5.03 1.34 8.92; Rh 5.35 -1.55 -8.80; C -6.37 1.75 8.64; C 7.04 -2.13 8.21; Rh -1.34 -0.79 -10.95; Rh -0.01 1.53 -11.02; Rh 1.36 -0.78 -11.02; Rh -0.01 -3.11 -10.95; Rh -2.66 1.56 -11.02; Rh 2.67 1.56 -11.02; Rh -2.68 -3.09 -10.92; Rh -4.00 -0.78 -10.95; Rh 1.33 3.88 -10.95; Rh -1.34 3.89 -10.95; Rh 4.04 -0.77 -10.95; Rh 2.66 -3.09 -11.02; Rh -5.35 1.52 -11.02"}, "notes_on_the_results": {"doubts": ["In RPBE+D4, at the interface, the program questioned a state or an energy (dispersion_reference_change)."]}, "run_times": ["r²SCAN+rVV10 stresses of the perfect crystal, for its lattice, in the DFT code (1 atoms): 10 s on 16 vCPUs (AMD EPYC).", "relaxations with the learned potential PET-MAD, which propose the guest's sites, 3 runs (108 to 155 atoms): 94 to 205 s each on 16 vCPUs (AMD EPYC, Intel Xeon).", "r²SCAN+rVV10 relaxation, 13 runs (108 to 155 atoms): 177 to 3,752 s each on 8 vCPUs (AMD EPYC, AMD EPYC 9755, Intel Xeon).", "r²SCAN+rVV10 single point, with a search for lower electronic states, in the DFT code, 9 runs (108 to 155 atoms): 305 to 6,228 s each on 16 vCPUs (AMD EPYC, Intel Xeon).", "rev-vdW-DF2 stresses of the perfect crystal, for its lattice, in the DFT code (1 atoms): 8 s on 16 vCPUs (AMD EPYC).", "rev-vdW-DF2 single point, with a search for lower electronic states, in the DFT code, 2 runs (108 to 155 atoms): 367 to 723 s each on 16 vCPUs (Intel Xeon).", "rev-vdW-DF2 single point, with a search for lower electronic states, in the DFT code, 3 runs (108 to 155 atoms): 19 to 27 s each on one H200.", "RPBE+D4 stresses of the perfect crystal, for its lattice, in the DFT code (1 atoms): 10 s on 16 vCPUs (AMD EPYC).", "RPBE+D4 single point, with a search for lower electronic states, in the DFT code, 2 runs (108 to 155 atoms): 286 to 520 s each on 16 vCPUs (Intel Xeon).", "RPBE+D4 single point, with a search for lower electronic states, in the DFT code, 3 runs (108 to 155 atoms): 18 to 25 s each on one H200.", "r²SCAN+rVV10 relaxation (155 atoms): 44 s on one H200.", "r²SCAN+rVV10 relaxation, 9 runs (155 to 156 atoms): 21 to 100 s each on one H100.", "r²SCAN+rVV10 single point, with a search for lower electronic states, in the DFT code (155 atoms): 114 s on one H200.", "r²SCAN+rVV10 single point, with a search for lower electronic states, in the DFT code, 3 runs (155 to 156 atoms): 61 to 192 s each on one H100.", "rev-vdW-DF2 single point, with a search for lower electronic states, in the DFT code, 2 runs (155 to 156 atoms): 37 to 54 s each on one H100.", "RPBE+D4 single point, with a search for lower electronic states, in the DFT code, 2 runs (155 to 156 atoms): 27 to 30 s each on one H100."]}